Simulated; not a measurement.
{"material": "amorphous SiO₂/largely crystalline HfO₂ with an oxide layer of 75% Lu and 25% Ti", "family": "dipole layers between amorphous silica and largely crystalline hafnia", "design": {"dopant": "Lu", "codopant": "Ti", "share": 25}, "added_cations_1e14_per_cm2": {"Lu": 5.44, "Ti": 1.81}, "method": "Learned potentials made this structure. NEP89 quenched the two films, and PET-MAD relaxed them, and then, with every mass set to 25 u, melted the middle of the stack at 5000 K, held it at 3200 K for 4.5 ps, cooled it to 1400 K in 9 ps and then to 100 K, and relaxed it. r²SCAN at 500 eV (PAW, Γ point, dipole correction) then relaxed it for up to 12 steps, towards 0.12 eV/Å. Atoms tagged 0 stayed where the potentials put them, and those tagged 2 moved as one body. The undoped stacks' and crystalline oxides' values were calculated beforehand in the DFT code, with the same PAW files. A threshold shift is the vacuum step of a blank, which is the same stack with a layer of HfO₂, less this stack's.", "check_against_measurements": "This method missed its check: for six elements, differences between mean shifts were 0.32 V off, where 0.25 was allowed and predicting no change gives 0.44. That supports a large change's direction, and not its size. The other quantities are unchecked. No measured shift was compared for Lu. Measured with Ti alone, in other stacks: about +0.25 V for 1 nm of its oxide (Maeng et al., Applied Physics Letters 96, 082905, 2010).", "limits": "There is no silicon channel, gate metal or fixed charge, and the layer was put at the interface by hand. The potentials have no explicit long-range electrostatics. PET-MAD's energies favour large dipoles more than r²SCAN's do, so it probably exaggerates differences between layers. The slab's free faces can set its gap. The melt's height is fixed by an assumed volume for each oxide, which the added thickness mostly repeats.", "note": "This is one small glass. Its step scatters from glass to glass by 0.6 to 1.2 V, depending on the layer, so only the mean of many is a prediction. A state's shares are as the DFT code divides it among the atoms, and another division would give other shares.", "zero_of_the_shifts": "The blank only adds HfO₂ to HfO₂, which should shift nothing, yet its vacuum step lies 0.26 ± 0.05 V from that of the stack with no layer, for an unknown cause. So the zero of these shifts is unsure by about that much, and those from the blank were mostly more negative than the measured ones. This layer's mean shift is negative from the blank and positive from the stack with no layer, so the calculation doesn't show which way it moves a threshold.", "threshold_shift_of_all_cells_V": {"mean": -0.221, "standard_error": 0.071, "cells": 128, "mean_from_the_stack_with_no_layer": 0.044}, "r2SCAN": {"vacuum_step_hafnia_less_silica_eV": -0.274, "slab_gap_eV": 3.113, "highest_filled_state_shares": {"Si": 0.0, "O": 0.96, "Hf": 0.04, "Ti": 0.0, "Lu": 0.0}, "lowest_empty_state_shares": {"Si": 0.0, "O": 0.21, "Hf": 0.05, "Ti": 0.73, "Lu": 0.0}, "threshold_shift_V": -1.252, "largest_force_left_eV_per_angstrom": 0.067, "dopants": {"Lu": {"effective_coordination_number": 4.83, "oxygen_bond_angstrom": 2.171, "share_of_its_oxygens_on_Si": 0.56, "share_of_its_oxygens_on_Hf": 0.48}, "Ti": {"effective_coordination_number": 4.49, "oxygen_bond_angstrom": 1.88, "share_of_its_oxygens_on_Si": 0.11, "share_of_its_oxygens_on_Hf": 0.67}}, "Si_O_Si_bridges": 40, "oxygens_on_one_Si": 16, "O_O_bonds": 0}, "structure_from_the_learned_potentials": {"cell_angstrom": [10.5, 10.5, 29.0], "elements": "Si Si O O Si O Si O Si Si O O O O O O Si O O Si O O Si O O O O O Si O O O O Si O O Si Si O O Si O Si Si O O Si Si O O O O O O Si O O O O O O O Si O O Si O Si Si O O Si O O O Hf Hf O Hf Hf O Hf Hf O O O O O O Hf O O O O O O O O O Hf Hf O O O Hf Hf O O O Hf O O O O Hf O Hf O O Hf Hf O Hf Hf Hf Hf O O O O O Hf O Hf O O O O O Hf O O O Hf Ti O O O O Lu O O O Lu O Lu Ti O O Lu O Lu O Lu O", "tags": "101011110001111000100001101100000001100111100011101010011100011000010001112212221112122122111221222121121112122221211122121121211122221121211122111111111111111111111", "positions_angstrom": [[7.914, 8.418, 14.688], [3.743, 7.962, 6.149], [9.625, 3.14, 12.779], [6.683, 7.696, 8.044], [1.872, 6.184, 14.159], [1.191, 7.752, 9.515], [9.34, 2.248, 11.501], [2.737, 5.633, 9.233], [7.82, 4.75, 7.202], [2.595, 2.684, 7.478], [5.491, 1.182, 6.315], [2.967, 2.794, 12.179], [5.0, 0.657, 13.936], [8.311, 3.02, 10.552], [6.074, 9.784, 10.293], [7.615, 5.301, 8.72], [2.109, 6.927, 8.458], [10.08, 1.79, 8.314], [6.304, 6.525, 10.513], [6.416, 6.373, 8.928], [4.412, 10.348, 8.277], [3.906, 3.559, 7.797], [4.159, 0.345, 6.741], [8.7, 0.736, 11.836], [4.882, 8.694, 12.897], [9.396, 4.462, 7.038], [7.574, 9.536, 15.792], [4.393, 1.32, 10.546], [6.806, 7.455, 6.432], [1.114, 6.364, 7.326], [6.284, 1.548, 8.811], [2.072, 2.208, 8.914], [2.573, 7.153, 5.296], [4.028, 4.717, 8.918], [5.128, 5.672, 8.265], [6.717, 7.294, 14.73], [10.448, 8.804, 9.368], [6.64, 1.864, 7.246], [7.368, 5.939, 6.176], [0.871, 9.36, 15.297], [2.479, 3.281, 13.659], [1.311, 7.511, 13.35], [9.254, 9.759, 12.089], [9.496, 8.738, 6.504], [3.752, 9.564, 5.848], [1.523, 3.654, 6.805], [4.326, 2.716, 11.323], [0.723, 1.378, 9.363], [4.583, 4.016, 10.296], [0.493, 5.216, 5.109], [0.826, 5.912, 15.386], [6.892, 3.44, 6.969], [0.288, 1.868, 10.812], [9.544, 8.254, 8.065], [1.056, 6.641, 5.734], [9.444, 8.88, 10.692], [0.729, 10.237, 9.264], [0.145, 9.825, 12.866], [3.296, 7.754, 7.713], [2.926, 1.389, 6.587], [8.011, 1.134, 6.848], [8.595, 4.973, 15.865], [1.297, 9.085, 13.727], [10.473, 7.84, 5.551], [5.292, 7.533, 5.816], [9.605, 1.288, 6.82], [10.063, 10.273, 6.439], [5.318, 0.438, 9.515], [0.107, 3.94, 6.101], [7.954, 8.522, 5.962], [10.096, 2.412, 5.712], [4.224, 9.727, 13.92], [5.677, 4.972, 15.435], [7.396, 3.328, 14.468], [1.981, 4.074, 22.074], [8.701, 0.573, 23.456], [5.142, 0.797, 19.66], [4.699, 7.579, 21.881], [3.454, 0.575, 23.466], [6.115, 2.324, 22.356], [5.427, 8.037, 17.713], [7.907, 3.221, 16.627], [0.139, 7.667, 16.447], [9.952, 4.077, 21.87], [0.436, 0.932, 18.007], [9.95, 0.576, 21.874], [4.75, 2.328, 23.832], [5.764, 9.44, 20.248], [4.7, 0.579, 21.878], [0.868, 5.825, 22.356], [6.042, 5.736, 20.262], [8.116, 0.294, 18.935], [1.504, 3.997, 18.355], [9.949, 7.576, 21.871], [1.98, 7.577, 22.076], [5.557, 0.097, 17.872], [9.998, 2.328, 23.83], [7.558, 9.326, 23.88], [7.557, 5.821, 23.885], [7.291, 9.34, 17.825], [6.115, 9.325, 22.358], [3.382, 6.438, 14.453], [2.605, 1.064, 16.741], [2.307, 2.325, 23.891], [9.54, 7.438, 19.562], [9.914, 0.48, 19.652], [8.78, 3.297, 18.616], [2.308, 9.326, 23.891], [0.135, 9.208, 20.124], [3.452, 7.575, 23.468], [7.23, 0.575, 22.064], [4.7, 4.082, 21.88], [1.98, 0.575, 22.078], [0.618, 2.273, 20.181], [0.867, 2.325, 22.36], [6.287, 2.399, 20.23], [5.553, 2.485, 14.374], [2.118, 7.837, 17.217], [9.999, 9.321, 23.83], [8.704, 7.572, 23.457], [10.406, 4.197, 19.621], [7.556, 2.323, 23.879], [2.193, 1.997, 18.491], [5.353, 7.518, 19.694], [0.866, 9.324, 22.359], [2.184, 6.14, 18.405], [7.23, 4.075, 22.066], [4.112, 2.813, 18.407], [6.466, 4.383, 17.926], [3.448, 7.136, 19.484], [7.226, 7.573, 22.072], [3.452, 4.075, 23.467], [9.999, 5.822, 23.827], [8.703, 4.072, 23.455], [0.925, 5.878, 20.235], [9.557, 2.373, 15.935], [4.75, 5.826, 23.842], [7.594, 7.842, 19.219], [2.307, 5.826, 23.887], [7.219, 4.19, 19.77], [0.042, 6.376, 18.051], [8.783, 5.494, 19.964], [4.752, 9.328, 23.837], [6.113, 5.823, 22.363], [4.868, 3.893, 17.166], [2.648, 9.927, 13.481], [3.208, 0.435, 19.308], [4.224, 9.099, 15.419], [9.278, 7.644, 14.943], [10.186, 3.942, 14.543], [1.325, 2.439, 14.413], [7.563, 5.522, 12.838], [3.778, 5.395, 17.279], [6.388, 8.339, 11.668], [1.696, 4.725, 13.378], [3.591, 9.677, 17.341], [7.257, 5.352, 14.598], [5.97, 2.426, 16.369], [9.421, 8.657, 17.71], [4.765, 6.946, 15.848], [8.073, 8.976, 13.021], [6.975, 4.385, 11.223], [5.604, 3.026, 12.299], [0.676, 0.95, 15.856], [3.762, 3.332, 14.639]]}, "structure_after_r2SCAN": {"cell_angstrom": [10.5, 10.5, 29.0], "elements": "Si Si O O Si O Si O Si Si O O O O O O Si O O Si O O Si O O O O O Si O O O O Si O O Si Si O O Si O Si Si O O Si Si O O O O O O Si O O O O O O O Si O O Si O Si Si O O Si O O O Hf Hf O Hf Hf O Hf Hf O O O O O O Hf O O O O O O O O O Hf Hf O O O Hf Hf O O O Hf O O O O Hf O Hf O O Hf Hf O Hf Hf Hf Hf O O O O O Hf O Hf O O O O O Hf O O O Hf Ti O O O O Lu O O O Lu O Lu Ti O O Lu O Lu O Lu O", "tags": "101011110001111000100001101100000001100111100011101010011100011000010001112212221112122122111221222121121112122221211122121121211122221121211122111111111111111111111", "positions_angstrom": [[8.271, 8.444, 14.702], [3.743, 7.962, 6.149], [10.031, 3.217, 12.812], [6.683, 7.696, 8.044], [2.267, 6.234, 14.156], [1.192, 7.748, 9.515], [9.56, 2.293, 11.62], [2.738, 5.632, 9.231], [7.82, 4.75, 7.202], [2.595, 2.684, 7.478], [5.491, 1.182, 6.315], [3.145, 2.747, 12.206], [5.33, 0.667, 13.898], [8.498, 3.058, 10.705], [6.161, 9.745, 10.244], [7.615, 5.301, 8.72], [2.109, 6.927, 8.458], [10.08, 1.79, 8.314], [6.325, 6.535, 10.503], [6.416, 6.373, 8.928], [4.412, 10.348, 8.277], [3.906, 3.559, 7.797], [4.159, 0.345, 6.741], [8.93, 0.802, 12.062], [5.239, 8.687, 12.934], [9.396, 4.462, 7.038], [7.958, 9.602, 15.771], [4.462, 1.274, 10.557], [6.806, 7.455, 6.432], [1.114, 6.364, 7.326], [6.284, 1.548, 8.811], [2.072, 2.208, 8.914], [2.573, 7.153, 5.296], [4.028, 4.717, 8.918], [5.128, 5.672, 8.265], [7.096, 7.32, 14.789], [10.473, 8.819, 9.347], [6.64, 1.864, 7.246], [7.368, 5.939, 6.176], [1.196, 9.422, 15.217], [2.812, 3.324, 13.681], [1.692, 7.533, 13.324], [9.494, 9.805, 12.132], [9.496, 8.738, 6.504], [3.752, 9.564, 5.848], [1.523, 3.654, 6.805], [4.468, 2.689, 11.304], [0.746, 1.356, 9.337], [4.615, 3.996, 10.272], [0.493, 5.216, 5.109], [1.218, 5.963, 15.383], [6.892, 3.44, 6.969], [0.397, 1.795, 10.814], [9.544, 8.254, 8.065], [1.056, 6.641, 5.734], [9.495, 8.976, 10.681], [0.776, 10.225, 9.17], [0.469, 9.772, 12.734], [3.296, 7.754, 7.713], [2.926, 1.389, 6.587], [8.011, 1.134, 6.848], [8.93, 5.01, 15.795], [1.628, 9.116, 13.659], [10.473, 7.84, 5.551], [5.292, 7.533, 5.816], [9.605, 1.288, 6.82], [10.063, 10.273, 6.439], [5.358, 0.396, 9.509], [0.107, 3.94, 6.101], [7.954, 8.522, 5.962], [10.096, 2.412, 5.712], [4.546, 9.743, 13.911], [6.032, 5.028, 15.447], [7.701, 3.391, 14.354], [2.422, 4.212, 22.028], [9.142, 0.711, 23.41], [5.545, 0.952, 19.609], [5.14, 7.717, 21.835], [3.895, 0.713, 23.42], [6.556, 2.463, 22.31], [5.842, 8.151, 17.686], [8.269, 3.289, 16.609], [0.514, 7.725, 16.415], [10.392, 4.215, 21.824], [0.822, 1.054, 17.997], [10.391, 0.714, 21.828], [5.191, 2.466, 23.786], [6.201, 9.581, 20.194], [5.141, 0.717, 21.832], [1.308, 5.963, 22.31], [6.472, 5.867, 20.212], [8.534, 0.417, 18.874], [1.942, 4.104, 18.308], [10.39, 7.714, 21.825], [2.421, 7.715, 22.03], [5.95, 0.207, 17.842], [10.439, 2.466, 23.784], [7.999, 9.464, 23.834], [7.998, 5.959, 23.839], [7.681, 9.443, 17.81], [6.556, 9.463, 22.312], [3.774, 6.474, 14.467], [2.986, 1.116, 16.733], [2.748, 2.463, 23.845], [9.944, 7.559, 19.527], [10.309, 0.615, 19.637], [9.197, 3.434, 18.572], [2.749, 9.464, 23.844], [0.545, 9.344, 20.062], [3.893, 7.713, 23.422], [7.67, 0.713, 22.018], [5.141, 4.221, 21.834], [2.421, 0.713, 22.032], [1.056, 2.407, 20.138], [1.308, 2.463, 22.314], [6.733, 2.53, 20.189], [5.89, 2.484, 14.328], [2.489, 7.916, 17.166], [10.44, 9.459, 23.784], [9.145, 7.71, 23.411], [10.837, 4.331, 19.56], [7.998, 2.461, 23.833], [2.599, 2.088, 18.468], [5.774, 7.656, 19.679], [1.307, 9.462, 22.313], [2.599, 6.258, 18.389], [7.671, 4.213, 22.02], [4.547, 2.867, 18.425], [6.868, 4.447, 17.906], [3.863, 7.335, 19.398], [7.668, 7.711, 22.026], [3.893, 4.213, 23.421], [10.44, 5.96, 23.781], [9.144, 4.21, 23.409], [1.386, 5.994, 20.188], [9.882, 2.418, 15.908], [5.19, 5.964, 23.796], [8.005, 7.957, 19.193], [2.748, 5.964, 23.841], [7.649, 4.324, 19.744], [0.432, 6.44, 18.023], [9.22, 5.628, 19.946], [5.192, 9.466, 23.79], [6.554, 5.961, 22.317], [5.269, 3.969, 17.165], [2.987, 9.948, 13.406], [3.606, 0.539, 19.301], [4.529, 9.157, 15.421], [9.653, 7.687, 14.916], [10.581, 4.033, 14.58], [1.689, 2.529, 14.514], [7.676, 5.651, 12.74], [4.202, 5.483, 17.301], [6.685, 8.326, 11.636], [2.074, 4.78, 13.376], [3.969, 9.728, 17.387], [7.554, 5.356, 14.526], [6.335, 2.509, 16.319], [9.826, 8.736, 17.666], [5.158, 7.025, 15.866], [8.361, 8.984, 13.054], [7.086, 4.43, 11.197], [5.782, 3.005, 12.227], [1.033, 0.993, 15.874], [4.143, 3.383, 14.582]]}, "run_times": ["melt and quench of 2 cells with the learned potential PET-MAD, 64 runs (165 atoms): 2,186 to 5,502 s each on 4 vCPUs (AMD EPYC, Intel Xeon).", "r²SCAN relaxation, 128 runs (165 atoms): 105 to 862 s each on 16 vCPUs (AMD EPYC, Intel Xeon).", "HSE06 single point, 4 runs (165 atoms): 472 to 562 s each on 16 vCPUs (AMD EPYC)."]}